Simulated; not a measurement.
{"formula": "NiPS", "space_group": "P2_1/c", "property": "optical response and colour of a metal", "method": {"name": "r²SCAN", "program": "dft", "known_error": "In our tests on 21 metals, its reflectance near 633 nm missed the measured one by 4 percentage points in the median, but by 19 to 28 in copper, TiN and AuAl₂, and in an earlier test by 38 in VN."}, "notes": ["The spectrum is that of independent particles, without local fields or spin–orbit coupling. The free electrons' damping isn't calculated, but taken as 0.1 eV. The transitions between bands are smeared by 0.1 eV, and their lifetimes, which would smooth peaks and dips, are left out.", "A reflectance is a flat surface's at normal incidence, and the colour is that of its mirror reflection in daylight. They and ε are means over polarisations. The film is free-standing and has that mean ε, and the sunlight is AM1.5G. The sphere is far smaller than the wavelength, and a value for a range is a mean over photon energy. The dip is the lowest clear local minimum from 390 to 750 nm, and its place is only rough.", "The lowest plasmon is taken as the first energy at which ε₁ rises through zero with an ε₂ under 2, or under 5 if that zero is sharp. The strongest peak of energy loss can lie far higher. Over 8 eV ε₁ often grazes zero, so the plasmon can be many eV wide, and another zero could have counted. Its energy hasn't been tested against measurement."], "caution": "The crystal's structure or ground state is in some doubt; see the notes after the results.", "structure": {"cell": {"a": 5.493, "b": 4.913, "c": 7.044, "beta": 90.75}, "sites": [["Ni", "4e", 0.2486, 0.0367, 0.3369], ["P", "4e", 0.1273, 0.1359, 0.6366], ["S", "4e", 0.3689, 0.7049, 0.1326]], "relaxed_in": "r²SCAN", "starting_structure": "a calculated one from the Alexandria database"}, "values": {"unscreened_plasma_energy_of_free_electrons_eV": 3.09, "least_unscreened_plasma_energy_over_polarisations_eV": 1.5, "polarisation_of_plasmon_and_onset": "in the direction in which the crystal conducts best", "lowest_plasmon_eV": 21.33, "interband_onset_eV": null, "reflectance_percent": {"450 nm": 44, "550 nm": 46, "633 nm": 49, "650 nm": 48}, "permittivity_at_633_nm": {"ε1": 4.8, "ε2": 17}, "dip_in_reflectance": {"wavelength_nm": 400, "reflectance_percent": 41}, "interband_ε2": {"0.5 eV": 46, "0.75 eV": 23, "1 eV": 14, "1.25 eV": 11, "1.5 eV": 12, "2 eV": 17, "3 eV": 11, "5 eV": 5.9}, "colour_CIELAB": {"L*": 74, "a*": 1, "b*": 2, "C*": 3}, "sunlight_absorbed_by_an_opaque_piece_percent": 51, "daylight_through_a_10_nm_film_percent": 31, "width_of_hyperbolic_range_eV": 0.0, "absorption_of_a_small_sphere_in_water_um2_per_um3": {"400 to 700 nm": 16, "700 to 1350 nm": 7.0}, "mean_interband_ε2_from_800_to_2500_nm": 18}, "ground_state": {"method": "r²SCAN", "program": "dft", "energy_above_hull_meV_per_atom": 92, "magnetic_order": "none"}, "notes_on_the_results": {"notes": ["The free electrons' plasma energy is 3.09 eV (4.0 along c, 3.2 along b and 1.5 along a). The plasmon is given for light polarised in the direction in which the crystal conducts best. That polarisation's ε₁ first rises through zero at 1.42 eV, but with an ε₂ of 15 that is too damped to count as a plasmon. The lowest zero that is sharp, or has little loss, is the plasmon at 21.33 eV.", "Up to 8 eV, the mean ε₂ of the transitions between bands has local peaks of 17 at 1.9 eV and 6.5 at 6.2 eV. For light polarised in the direction in which the crystal conducts best, the ε₂ of the transitions between bands is already over 1 at 0.3 eV, the lowest energy that is looked at, so no onset is given. A clear window, in which it stays under 1 just above the plasmon, is looked for only where the plasmon lies under 5 eV.", "At 633 nm, by axis, ε is −3.1 + 23i along c, 3.7 + 14i along b and 14 + 15i along a. Depending on the polarisation, the reflectance runs from 44 to 59%, a contrast of 15 points.", "Between 0.5 and 5 eV, a small sphere of it in water absorbs with its most prominent peak at 4.36 eV, where its cross-section for each volume is 63 μm² per μm³ and ε is −0.84 + 4.7i for the polarisation that absorbs most. The sphere's plasmon needs ε₁ near −3.5 and a small ε₂.", "From 1.92 eV to 4.05 eV, ε₁ is negative for one polarisation and positive for another, and that is the widest of several such stretches. But to count as hyperbolic it has to be larger in size than ε₂ in both, and no such range is 0.05 eV wide. Within that stretch it comes nearest at 2.12 eV, where ε is −6.3 + 16i nearly perpendicular to the ab plane and 13 + 15i at 3° from a.", "The remaining notes are on the crystal's structure and ground state.", "The crystal lies 92 meV per atom above another structure of this formula, one built by analogy with a form of PdPS, in space group Pbcn.", "Another structure of this formula, a measured one (COD 9012257) in space group P2_13, lies 59 meV per atom below the crystal."]}, "run_times": {"this_property": ["r²SCAN single point with independent-particle optics (12 atoms, 288 k-points, 72-point k-mesh for the optics, 138 bands, k·p interpolation between the k-points): 22 s on 16 vCPUs (AMD EPYC)."]}}